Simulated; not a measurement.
{"formula": "C16H12N3O4Re", "space_group": "P-1", "property": "band gap", "method": {"name": "HSE06, without phonons or spin–orbit coupling, but for the values that name the coupling", "program": "dft", "known_error": ""}, "notes": ["The change that spin–orbit coupling makes to the gap is from HSE06 made self-consistent with it.", "Coordinates of k are in the reciprocal axes of the conventional cell."], "values": {"band_gap_eV": 3.35, "gap_type": "indirect", "valence_top_at": "zone-boundary point k = (0, 0, 0.5)", "conduction_bottom_at": "zone-boundary point k = (0.5, 0.5, 0)", "least_direct_gap_eV": 3.41, "least_direct_gap_at": "zone-boundary point k = (0.5, 0.5, 0)", "band_gap_with_spin_orbit_eV": 3.32, "least_direct_gap_with_spin_orbit_eV": 3.38}, "structure": {"cell": {"a": 8.547, "b": 8.637, "c": 11.38, "alpha": 78.57, "beta": 90.15, "gamma": 69.31}, "sites": [["N", "2i", 0.1366, 0.5046, 0.1802], ["N", "2i", 0.1851, 0.3132, 0.4213], ["N", "2i", 0.2452, 0.1736, 0.2342], ["H", "2i", 0.0107, 0.8067, 0.7739], ["H", "2i", 0.0677, 0.1079, 0.9885], ["H", "2i", 0.1144, 0.8074, 0.357], ["H", "2i", 0.1135, 0.2808, 0.7119], ["H", "2i", 0.1459, 0.8107, 0.5756], ["H", "2i", 0.2057, 0.7136, 0.1267], ["H", "2i", 0.2355, 0.5258, 0.879], ["H", "2i", 0.2934, 0.2288, 0.9896], ["H", "2i", 0.3, 0.3585, 0.5634], ["H", "2i", 0.4532, 0.094, 0.7226], ["H", "2i", 0.4926, 0.8179, 0.1622], ["H", "2i", 0.4783, 0.9837, 0.8728], ["Re", "2i", 0.3667, 0.3297, 0.2873], ["C", "2i", 0.0157, 0.4383, 0.1793], ["C", "2i", 0.0331, 0.7696, 0.4204], ["C", "2i", 0.0473, 0.2356, 0.9405], ["C", "2i", 0.0502, 0.7725, 0.5413], ["C", "2i", 0.0624, 0.2672, 0.3826], ["C", "2i", 0.0683, 0.2587, 0.2513], ["C", "2i", 0.0936, 0.2788, 0.6185], ["C", "2i", 0.1062, 0.6646, 0.1214], ["C", "2i", 0.1414, 0.4684, 0.8795], ["C", "2i", 0.1727, 0.3033, 0.9411], ["C", "2i", 0.1991, 0.3211, 0.537], ["C", "2i", 0.2895, 0.0211, 0.2055], ["C", "2i", 0.4261, 0.5018, 0.3385], ["C", "2i", 0.4557, 0.8367, 0.6042], ["C", "2i", 0.4741, 0.9351, 0.1916], ["C", "2i", 0.4895, 0.6768, 0.8409], ["O", "2i", 0.1887, 0.9517, 0.1886], ["O", "2i", 0.3514, 0.9351, 0.5343], ["O", "2i", 0.4028, 0.6866, 0.9197], ["O", "2i", 0.4589, 0.6068, 0.3707]], "relaxed_in": "r²SCAN+rVV10", "starting_structure": "a measured one from the Crystallography Open Database"}, "ground_state": {"method": "r²SCAN+rVV10", "program": "dft", "energy_above_hull_meV_per_atom": 202, "band_gap_eV": 2.52, "band_gap_with_spin_orbit_eV": 2.5, "magnetic_order": "none"}, "run_times": {"this_property": ["HSE06 single point with band energies (72 atoms, 12 k-points, bands at 6 k-points): 46 s on 32 vCPUs (Intel Xeon).", "HSE06 single point with band energies (72 atoms, 6 k-points, bands at 2 k-points): 18 s on 16 vCPUs (AMD EPYC).", "HSE06+SOC single point with band energies (72 atoms, 6 k-points, bands at 2 k-points): 3.3 min on 32 vCPUs (Intel Xeon).", "Together these used 2.3 vCPU-hours."]}}